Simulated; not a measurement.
{"formula": "Ni12ZnB5", "space_group": "Immm", "property": "relaxed structure and formation energy", "method": {"name": "r²SCAN", "program": "dft", "known_error": "On alloys and other crystals with few anions or none in our tests, it missed measured formation enthalpies by 0.05 eV per atom and volumes by 1.5% on average. Its competing phases and elements may have used any of our builds. Put on one zero, their energies agreed within 0.13 meV per atom in nine of ten, but about one magnetic run in fifty ended in another state."}, "notes": ["A learned potential took the relaxation's first steps, and DFT finished it. No distortion of lower symmetry was looked for, except any that an order of spins or orbitals brings, so the crystal may be unstable against one.", "The hull is built from a list of measured and predicted phases of these elements, in the same method. Most of those were relaxed by a learned potential and then loosely by DFT, which in a few left the potential's cell as it was.", "In our tests the cohesive energies of 22 transition metals missed by 0.4 eV per atom on average, and a compound carries its elements' errors in proportion.", "The states at the Fermi level are averaged over about 0.1 eV.", "A label such as Ni1 counts that element's sites, in the structure's order.", "Our list of phases has no other structure of this formula, so none was compared."], "values": {"formation_energy_eV_per_atom": -0.24, "energy_above_hull_meV_per_atom": 41, "cohesive_energy_eV_per_atom": 5.14, "band_gap_eV": 0.0, "states_at_fermi_level_per_eV_per_atom": 0.43, "unenhanced_sommerfeld_coefficient_mJ_per_K2_per_mol_of_atoms": 1.02, "density_g_per_cm3": 8.33, "volume_Å3_per_atom": 9.12, "magnetic_order": "none", "dimensions_of_bonding": 3, "is_polar": false, "nearest_neighbours_Å": {"B–B": 1.78, "Ni–B": 1.97, "Ni–Zn": 2.4}, "neighbours": {"Ni1": "3 B (1 at 2.00, 1 at 2.09 and 1 at 2.38 Å, the nearest two 69° apart), 1 Zn at 2.40 Å and 9 Ni at 2.45 to 2.65 Å", "Ni2": "3 B (1 at 1.97 and 2 at 2.08 Å), 1 Zn at 2.45 Å and 10 Ni at 2.45 to 2.70 Å", "Ni3": "4 B (2 at 2.08, 1 at 2.18 and 1 at 2.23 Å), 9 Ni at 2.43 to 2.70 Å and 1 Zn at 2.55 Å", "Zn": "12 Ni (4 at 2.40, 4 at 2.45 and 4 at 2.55 Å) [icosahedron]", "B1": "8 Ni (4 at 2.09 and 4 at 2.23 Å) and 2 B at 2.33 Å", "B2": "2 B at 1.99 and 2.33 Å and 8 Ni (2 at 2.00, 4 at 2.08 and 2 at 2.18 Å)", "B3": "1 B at 1.78 Å and 8 Ni (2 at 1.97, 4 at 2.08 and 2 at 2.38 Å)"}, "lowest_mixture_of_other_formulas": [{"formula": "Ni2B", "space_group": "I4/mcm", "share_of_atoms": 0.577, "formation_energy_eV_per_atom": -0.288, "structure_is_from": "the Materials Project"}, {"formula": "Ni20Zn3B6", "space_group": "Fm-3m", "share_of_atoms": 0.372, "formation_energy_eV_per_atom": -0.271, "structure_is_from": "the Materials Project"}, {"formula": "Ni3Zn2B", "space_group": "C2/m", "share_of_atoms": 0.051, "formation_energy_eV_per_atom": -0.283, "structure_is_from": "OQMD"}], "energy_above_that_mixture_meV_per_atom": 41}, "structure": {"cell": {"a": 6.624, "b": 6.651, "c": 7.456}, "sites": [["Ni", "8l", 0, 0.1873, 0.2748], ["Ni", "8m", 0.3109, 0, 0.1776], ["Ni", "8n", 0.2168, 0.3174, 0], ["Zn", "2a", 0, 0, 0], ["B", "2c", 0.5, 0.5, 0], ["B", "4h", 0, 0.3501, 0.5], ["B", "4j", 0.5, 0, 0.3808]], "relaxed_in": "r²SCAN", "before_relaxation": {"source": "a calculated one from the Alexandria database", "space_group": "Immm", "cell": {"a": 6.696, "b": 6.74, "c": 7.521}, "sites": [["Ni", "8l", 0, 0.1869, 0.2763], ["Ni", "8m", 0.3113, 0, 0.1784], ["Ni", "8n", 0.2166, 0.3177, 0], ["Zn", "2a", 0, 0, 0], ["B", "2c", 0.5, 0.5, 0], ["B", "4h", 0, 0.3518, 0.5], ["B", "4j", 0.5, 0, 0.3819]]}}, "notes_on_the_results": {"notes": ["The formation energy is relative to ferromagnetic fcc Ni, hcp Zn and α-rhombohedral B.", "The relaxed crystal is itself among the listed phases, one from Alexandria.", "No lower state came from starting with parallel spins."]}, "run_times": {"relaxation_and_ground_state": ["The learned potential PET-OMat, first guess at the structure, which DFT may not use (18 atoms): 8 s on 4 vCPUs (Intel Xeon).", "r²SCAN single point, 2 runs (18 atoms): 16 s (4×4×4 k-mesh, spin-polarised) and 17 s (192 k-points, light settings) on 4 vCPUs (AMD EPYC).", "r²SCAN single point, 3 runs (18 atoms): from 10 s (192 k-points, spin-polarised, light settings) to 13 s (576 k-points) on 16 vCPUs (AMD EPYC), summing to 35 s.", "r²SCAN relaxation (18 atoms, 6×6×6 k-mesh, 6 steps): 14 s on 16 vCPUs (AMD EPYC).", "r²SCAN single point with band energies (18 atoms, 288 k-points, bands at 244 k-points): 16 s on 16 vCPUs (AMD EPYC).", "Together these used 20 vCPU-minutes."]}}